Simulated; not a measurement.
{"formula": "Ta4Ru5Sn", "space_group": "P4/mmm", "property": "magnetic moments under pressure", "method": {"name": "r²SCAN, from cells of slightly less and more volume with the shape and atoms relaxed, at 0 K", "program": "dft", "known_error": "In our tests of r²SCAN on three strongly magnetic metals, the net moment's fall with pressure was within 12% of the measured one in two of them, but three times too small in YFe₂, and in 29 crystals whose d ln m/d ln V was 1 or more, another meta-GGA found no magnetic order in half, and typically differed by a factor of two in the rest."}, "notes": ["The values leave out spin–orbit coupling.", "The remaining notes are on the crystal's structure and ground state.", "The magnetic orders were compared without spin–orbit coupling, which is strong on Ru, and can change which is lowest."], "caution": "Some of these results are doubtful; see the notes after them.", "structure": {"cell": {"a": 3.212, "c": 15.42}, "sites": [["Ta", "2g", 0, 0, 0.0995], ["Ta", "2g", 0, 0, 0.298], ["Ru", "1c", 0.5, 0.5, 0], ["Ru", "2h", 0.5, 0.5, 0.1989], ["Ru", "2h", 0.5, 0.5, 0.3959], ["Sn", "1b", 0, 0, 0.5]], "relaxed_in": "r²SCAN", "starting_structure": "a calculated one from the Alexandria database"}, "values": {"log_moment_slope_with_log_volume": 2.78, "hydrostatic_bulk_modulus_GPa": 240}, "ground_state": {"method": "r²SCAN", "program": "dft", "energy_above_hull_meV_per_atom": 105, "magnetic_order": "ferromagnetic", "kind_of_order_is_decided_in_this_method": false}, "notes_on_the_results": {"notes": ["With 2% less and more volume (steps of 0.02 in ln V), and the shape and atoms relaxed, in the same magnetic order, the pressure changes by +5.05 and −4.53 GPa, which is a bulk modulus of 240 GPa. Each 1% of volume changes a by 0.36% and c by 0.28%.", "The integral of the spin density's size, which is 0.27 μB per atom, changes by −5.43% when squeezed and by +5.69% when stretched, so d ln m/d ln V is 2.78. The net moment changes by −0.115 and +0.126 μB per formula unit.", "In this method a strain lowers the structure's energy, so it is mechanically unstable, and these results are for it with its symmetry kept.", "The remaining notes are on the crystal's structure and ground state.", "The magnetic order is undecided, since the lowest states are too close to rank with confidence. DFT often gives a metal weak moments that the real one lacks, so this one's may not be real."]}, "run_times": {"this_property": ["r²SCAN relaxation in a fixed cell, 7 runs (10 atoms, 576 k-points, spin-polarised): from 18 s to 52 s (both of those: 4 steps) on 16 vCPUs, summing to 3.8 min."]}}